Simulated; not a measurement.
{"material": "amorphous Ta₂O₅", "defect": "Br in place of O", "method": "These results are calculated by density functional theory, in the hybrid HSE06 unless a key names another functional. The film is modelled by 6 periodic cells, with no surface, which were chosen from 8 for a low energy and a wide gap. First the learned potential PET-MAD-S 1.6 quenched them from the melt at about 70 K/ps, with springs to keep hot anions from pairing. r²SCAN then aged each by keeping whichever of over 100 local disturbances lowered it, and r²SCAN+rVV10 relaxed it to zero stress. Plain r²SCAN then relaxed its atoms once more. Each site is a random O atom of a cell. The film only relaxes about the defect, and isn't melted or annealed with it, so an impurity that was there during growth may be bonded otherwise. Our plane-wave PAW DFT code relaxed each charge at fixed volume and spin, first in r²SCAN (500 eV) from distorted starts and from the neighbouring charges' structures, and then in HSE06 (450 eV) from the best of those, at Γ. Spin–orbit coupling and zero-point motion are left out. Charged cells have Kumagai and Oba's correction, and vertical levels that of Gake et al., both in our own code, with the film's dielectric constants from perturbation theory in r²SCAN, at Γ in one to three of its cells.", "known_error": "In our tests, mostly on vacancies, H and main-group guests in oxides and nitrides, a site's thermodynamic level in HSE06 moved by 0.05 eV in VASP at the same structures (root mean square), by 0.2 in a cell four times as large, and by 0.2 with 60% more starts, which moved a mean of six sites by 0.1. Most hardly moved, and a few by 1 eV or more. Those starts moved HSE06's vertical levels by 0.4 eV, and formation energies in both HSE06 and r²SCAN by 0.2, apart from two sites in Si₃N₄. Where we compared them, HSE06's gaps of such cells lay from about 1.5 eV under measured ones (SiO₂ and AlN) to about 1 over (Nb₂O₅), so whether a level near an edge is in a real film's gap isn't settled.", "check_against_measurements": "In HSE06, eleven vertical levels in amorphous oxides were 0.9 eV from measured absorption, photoemission and detrapping energies (root mean square), which misses our bar of 0.6, though an absorption also has the attraction that these leave out. The error in a change was 1.2 eV, against 2.1 for predicting none. HSE06's thermodynamic levels in two silicate glasses failed against redox potentials in melts: under 80% of pairs were in order, and changes were worse than predicting none. A melt compensates each charge and these cells don't, and the errors follow the defect's charge, by about 1 eV for each unit.", "definitions": "A level is the Fermi level at which two relaxed charges are equal in energy, whatever barrier lies between them. A vertical level keeps the atoms of its first charge, and has no attraction between electron and hole. Each method's edges are its own highest filled and lowest empty levels of the same cell with nothing added. They can be tail states, and they and the film's own traps can lie on the miscoordinated atoms that a fast quench leaves. U is the level at which a charge gains an electron less that at which it loses one. It is given only at sites where every carrier is on or beside the defect, so its mean needn't be the difference of the mean levels. A carrier counts as spread if under about half of it lies in a sphere of 15 atoms' volume. So small a cell can't hold a shallow, hydrogen-like state. A state with no unpaired electron is spin-restricted. Each method has its own state of each charge, which is the lowest that it found, except that one with a spread carrier has to be 0.7 eV lower to count, and one with a carrier trapped elsewhere 0.5 eV. Charges that weren't tried can be lower, as the film itself can trap further carriers. A bond is any contact within 0.45 Å of the covalent radii's sum that no third atom bridges at over 80°. Formation energies have the Fermi level at the method's own valence edge, and exchange atoms with solid Br₂ and O₂ molecules. They leave out what the glass itself gained, where undoing the defect shows a gain.", "charges_tried": ["+1", "0", "−1"], "sites": 6, "levels": [{"charges": "+1/0", "above_valence_edge_in_hse06_ev": {"mean": 4.31, "standard_deviation": 0.28, "sites": 5}, "below_conduction_edge_in_hse06_ev": {"mean": 0.58, "standard_deviation": 0.37, "sites": 5}, "above_valence_edge_by_site_in_hse06_ev": [4.57, 4.3, 4.61, 3.96, 4.1, null], "above_valence_edge_where_all_carriers_are_on_or_beside_the_defect_in_hse06_ev": {"mean": 4.36, "standard_deviation": 0.3, "sites": 4}, "above_valence_edge_in_r2scan_ev": {"mean": 3.45, "standard_deviation": 0.21, "sites": 5}, "notes_on_hse06": ["At 4 of the 6 sites the spin changes on the atoms beside the Br, and hardly on the Br itself.", "At 1 of the 6 sites a carrier lies mainly on the film's atoms beyond the defect's first neighbours at charge 0, in a trap that the film has anyway or that the defect made.", "At 1 of the 6 sites there is no value, as a carrier is spread over the cell at charge 0."]}, {"charges": "0/−1", "above_valence_edge_in_hse06_ev": {"mean": 4.21, "standard_deviation": 0.09, "sites": 5}, "below_conduction_edge_in_hse06_ev": {"mean": 0.68, "standard_deviation": 0.17, "sites": 5}, "above_valence_edge_by_site_in_hse06_ev": [4.13, 4.26, 4.32, 4.11, 4.23, null], "above_valence_edge_where_all_carriers_are_on_or_beside_the_defect_in_hse06_ev": {"mean": 4.23, "standard_deviation": 0.11, "sites": 3}, "above_valence_edge_in_r2scan_ev": {"mean": 3.58, "standard_deviation": 0.29, "sites": 5}, "notes_on_hse06": ["At 3 of the 6 sites the spin changes on the atoms beside the Br, and hardly on the Br itself.", "At 1 of the 6 sites a carrier lies mainly on the film's atoms beyond the defect's first neighbours at charge −1, in a trap that the film has anyway or that the defect made.", "At 1 of the 6 sites a carrier lies mainly on the film's atoms beyond the defect's first neighbours at charge 0 and −1, in a trap that the film has anyway or that the defect made.", "At 1 of the 6 sites there is no value, as a carrier is spread over the cell at charge 0 and −1."]}, {"charges": "+1/−1", "above_valence_edge_in_hse06_ev": {"mean": 4.26, "standard_deviation": 0.17, "sites": 5}, "below_conduction_edge_in_hse06_ev": {"mean": 0.63, "standard_deviation": 0.26, "sites": 5}, "above_valence_edge_by_site_in_hse06_ev": [4.35, 4.28, 4.46, 4.04, 4.17, null], "above_valence_edge_where_all_carriers_are_on_or_beside_the_defect_in_hse06_ev": {"mean": 4.26, "standard_deviation": 0.21, "sites": 3}, "above_valence_edge_in_r2scan_ev": {"mean": 3.51, "standard_deviation": 0.24, "sites": 5}, "notes_on_hse06": ["At 2 of the 6 sites a carrier lies mainly on the film's atoms beyond the defect's first neighbours at charge −1, in a trap that the film has anyway or that the defect made.", "At 1 of the 6 sites there is no value, as a carrier is spread over the cell at charge −1."]}], "vertical_levels": [{"from_charge": "0", "to_charge": "+1", "above_valence_edge_in_hse06_ev": {"mean": 3.36, "standard_deviation": 0.4, "sites": 4}, "below_conduction_edge_in_hse06_ev": {"mean": 1.53, "standard_deviation": 0.51, "sites": 4}, "above_valence_edge_by_site_in_hse06_ev": [3.55, 3.35, 3.72, 2.81, null, null], "notes_on_hse06": ["At 2 of the 6 sites there is no value, as a carrier lay away from the defect, the orbital nearest the gap wasn't the defect's, the changed state wasn't found on it, or a calculation failed. The mean leaves such sites out."]}, {"from_charge": "0", "to_charge": "−1", "above_valence_edge_in_hse06_ev": {"mean": 4.89, "sites": 1}, "below_conduction_edge_in_hse06_ev": {"mean": 0.16, "sites": 1}, "above_valence_edge_by_site_in_hse06_ev": [null, null, null, 4.89, null, null], "notes_on_hse06": ["At 5 of the 6 sites there is no value, as a carrier lay away from the defect, the orbital nearest the gap wasn't the defect's, the changed state wasn't found on it, or a calculation failed. The mean leaves such sites out."]}, {"from_charge": "−1", "to_charge": "0", "above_valence_edge_in_hse06_ev": {"mean": 3.32, "standard_deviation": 0.05, "sites": 2}, "below_conduction_edge_in_hse06_ev": {"mean": 1.63, "standard_deviation": 0.2, "sites": 2}, "above_valence_edge_by_site_in_hse06_ev": [null, 3.35, null, 3.28, null, null], "notes_on_hse06": ["At 4 of the 6 sites there is no value, as a carrier lay away from the defect, the orbital nearest the gap wasn't the defect's, the changed state wasn't found on it, or a calculation failed. The mean leaves such sites out."]}], "u_by_charge_in_hse06_ev": {"0": {"mean": -0.06, "standard_deviation": 0.22, "sites": 3}}, "states_in_hse06": [{"charge": "+1", "sites_where_it_is_the_lowest_of_the_charges_tried_somewhere_in_the_gap": 6, "sites_by_unpaired_electrons": {"0": 6}, "bonds_of_the_added_Br": {"Ta": {"mean_number": 2.5, "mean_length_angstrom": 2.74}}, "formation_energy_in_r2scan_ev": {"mean": 0.85, "standard_deviation": 1.28, "sites": 6}}, {"charge": "0", "sites_by_where_its_carriers_lie": {"on or beside the defect": 4, "some trapped elsewhere in the film": 1, "some spread over the cell": 1}, "sites_where_it_is_the_lowest_of_the_charges_tried_somewhere_in_the_gap": 2, "sites_by_unpaired_electrons": {"1": 5}, "sites_by_element_with_most_spin": {"Ta": 5}, "the_guests_spin_and_bonds_are_of": "the 4 of these sites with no carrier elsewhere", "spin_on_the_added_Br_where_the_state_has_unpaired_electrons": {"mean": 0.04, "standard_deviation": 0.02, "sites": 4}, "bonds_of_the_added_Br": {"Ta": {"mean_number": 2.5, "mean_length_angstrom": 2.67}}, "formation_energy_in_r2scan_ev": {"mean": 4.71, "standard_deviation": 1.0, "sites": 5}}, {"charge": "−1", "sites_by_where_its_carriers_lie": {"on or beside the defect": 3, "some trapped elsewhere in the film": 2, "some spread over the cell": 1}, "sites_where_it_is_the_lowest_of_the_charges_tried_somewhere_in_the_gap": 5, "sites_by_unpaired_electrons": {"0": 5}, "the_guests_spin_and_bonds_are_of": "the 3 of these sites with no carrier elsewhere", "bonds_of_the_added_Br": {"Ta": {"mean_number": 2.3, "mean_length_angstrom": 2.66}}, "formation_energy_in_r2scan_ev": {"mean": 8.29, "standard_deviation": 1.21, "sites": 5}}], "film": {"cells": 6, "atoms_in_a_cell": {"O": 75, "Ta": 30}, "atoms_of_all_its_cells_by_number_of_bonds_in_r2scan": {"O": {"2": 305, "3": 144, "4": 1}, "Ta": {"4": 2, "5": 50, "6": 109, "7": 18, "8": 1}}, "density_in_r2scan_rvv10_g_per_cm3": 7.66, "static_dielectric_constant_in_r2scan": 22.49, "electronic_dielectric_constant_in_r2scan": 4.44, "gap_in_hse06_ev": 4.88, "gap_in_r2scan_ev": 3.78, "cells_found_to_trap_one_hole_stably_with_nothing_added_in_hse06": "6 of 6", "level_of_that_hole_above_valence_edge_in_hse06_ev": {"mean": 1.01, "standard_deviation": 0.08, "sites": 6}, "cells_found_to_trap_one_electron_stably_with_nothing_added_in_hse06": "6 of 6", "level_of_that_electron_above_valence_edge_in_hse06_ev": {"mean": 4.6, "standard_deviation": 0.14, "sites": 6}}, "run_times": ["a batch of r²SCAN relaxations in our DFT code, 76 runs (105 atoms): 13 to 621 s each on 16 vCPUs (AMD EPYC).", "a batch of HSE06 relaxations in our DFT code, 35 runs (2 to 105 atoms): 22 to 770 s each on 16 vCPUs (AMD EPYC).", "a batch of HSE06 single points in our DFT code, 4 runs (105 atoms): 34 to 242 s each on 16 vCPUs (AMD EPYC)."]}